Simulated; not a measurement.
{"formula": "Nb2Co3Ir", "space_group": "P6_3/mmc", "property": "relaxed structure and formation energy", "method": {"name": "r²SCAN", "program": "dft", "known_error": "On magnetic metals in our tests, it missed measured formation enthalpies by 0.08 eV per atom and volumes by 2% on average. Its competing phases and elements may have used any of our builds. Put on one zero, their energies agreed within 0.13 meV per atom in nine of ten, but about one magnetic run in fifty ended in another state."}, "notes": ["A learned potential took the relaxation's first steps, and DFT finished it. No distortion of lower symmetry was looked for, except any that an order of spins or orbitals brings, so the crystal may be unstable against one.", "The values with spin–orbit coupling rest on a further run, with no atom moved and the spins started along c. All the others leave it out.", "The hull is built from a list of measured and predicted phases of these elements, in the same method. Most of those were relaxed by a learned potential and then loosely by DFT, which in a few left the potential's cell as it was.", "In our tests the cohesive energies of 22 transition metals missed by 0.4 eV per atom on average, and a compound carries its elements' errors in proportion.", "The states at the Fermi level are averaged over about 0.1 eV.", "The formation energy is relative to bcc Nb, ferromagnetic fcc Co (lower in r²SCAN than its usual form) and fcc Ir.", "Our list of phases has no other structure of this formula, so none was compared.", "r²SCAN puts the magnetic metals Cr, Fe and Co too low in energy beside many of their compounds, so one that has been made can seem unstable, most of all where that element is among its competing phases. In our tests, the formation energies of CoSb, Co₂P, Zr₂Co, HfCo₂, FeGe, FeSi and Cr₃Si lay about 0.1 to 0.2 eV per atom above measured ones, but those of Pt's alloys with Cr or Fe (CrPt₃, FePt, FePt₃ and Fe₃Pt) lay about as far below.", "r²SCAN can give a metal moments that are too large, or that the real one lacks, and can choose the wrong order."], "caution": "Some of these results are doubtful; see the notes after them.", "values": {"formation_energy_eV_per_atom": -0.206, "energy_above_hull_meV_per_atom": 55, "cohesive_energy_eV_per_atom": 5.9, "band_gap_eV": 0.0, "states_at_fermi_level_per_eV_per_atom": 1.2, "unenhanced_sommerfeld_coefficient_mJ_per_K2_per_mol_of_atoms": 2.83, "density_g_per_cm3": 11.26, "volume_Å3_per_atom": 13.64, "magnetic_order": "antiferromagnetic", "kind_of_order_is_decided_in_this_method": true, "net_moment_μB_per_formula_unit": 0.0, "formation_energy_with_spin_orbit_eV_per_atom": -0.211, "band_gap_with_spin_orbit_eV": 0.0, "states_at_fermi_level_with_spin_orbit_per_eV_per_atom": 1.2, "dimensions_of_bonding": 3, "is_polar": false, "nearest_neighbours_Å": {"Co–Co": 2.31, "Co–Ir": 2.51, "Nb–Co": 2.8}, "neighbours": {"Nb": "9 Co (6 at 2.80 and 3 at 2.99 Å), 3 Ir at 2.83 Å and 4 Nb (1 at 2.90 and 3 at 3.02 Å)", "Co": "4 Co (2 at 2.31 and 2 at 2.47 Å), 2 Ir at 2.51 Å and 6 Nb (4 at 2.80 and 2 at 2.99 Å) [icosahedron]", "Ir": "6 Co at 2.51 Å and 6 Nb at 2.83 Å [icosahedron]"}, "lowest_mixture_of_other_formulas": [{"formula": "Co", "share_of_atoms": 0.5}, {"formula": "Nb3Ir", "space_group": "Pm-3n", "share_of_atoms": 0.333, "formation_energy_eV_per_atom": -0.487, "structure_is_from": "the Materials Project"}, {"formula": "NbIr", "space_group": "Cmcm", "share_of_atoms": 0.167, "formation_energy_eV_per_atom": -0.59}], "energy_above_that_mixture_meV_per_atom": 55}, "structure": {"cell": {"a": 4.787, "c": 8.248}, "sites": [["Nb", "4f", "1/3", "2/3", 0.0743], ["Co", "6h", 0.8277, 0.6554, 0.25], ["Ir", "2a", 0, 0, 0]], "relaxed_in": "r²SCAN", "before_relaxation": {"source": "a calculated one from the Alexandria database", "space_group": "P6_3/mmc", "cell": {"a": 4.819, "c": 8.113}, "sites": [["Nb", "4f", "1/3", "2/3", 0.075], ["Co", "6h", 0.8291, 0.6582, 0.25], ["Ir", "2a", 0, 0, 0]]}}, "notes_on_the_results": {"notes": ["In its magnetic order, a distortion shifts atoms by up to 0.04 Å, which is averaged out in the structure that is given."]}, "run_times": {"relaxation_and_ground_state": ["The learned potential PET-OMat, first guess at the structure, which DFT may not use (12 atoms): 15 s on 4 vCPUs (AMD EPYC).", "r²SCAN single point, 5 runs (12 atoms): from 13 s (75 k-points, spin-polarised) to 28 s (320 k-points, spin-polarised, light settings) on 4 vCPUs (AMD EPYC), summing to 99 s.", "r²SCAN single point, 15 runs (spin-polarised): from 12 s (12 atoms, 320 k-points, light settings) to 2.9 min (24 atoms, 160 k-points, light settings) on 16 vCPUs (AMD EPYC), summing to 13 min.", "r²SCAN relaxation, 6 runs: from 13 s (12 atoms, 320 k-points, 6 steps) to 74 s (12 atoms, 320 k-points, spin-polarised, 7 steps) on 16 vCPUs (AMD EPYC), summing to 4.3 min.", "r²SCAN single point with band energies (24 atoms, 270 k-points, bands at 145 k-points, spin-polarised): 94 s on 16 vCPUs (AMD EPYC).", "r²SCAN single point with density of states (24 atoms, 54 k-points, 432-point k-mesh for the density of states, spin-polarised): 43 s on 16 vCPUs (AMD EPYC).", "r²SCAN+SOC single point with density of states (24 atoms, 54 k-points, 432-point k-mesh for the density of states): 2.9 min on 16 vCPUs (AMD EPYC).", "Together these used 6.3 vCPU-hours."]}}